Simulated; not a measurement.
{"formula": "LaPd2Bi2", "space_group": "P4/nmm", "property": "plasma frequency and Fermi velocity", "method": {"name": "r²SCAN+rVV10", "program": "The DFT code and BoltzTraP2 26.3.1", "known_error": "In our tests on 28 metals, its plasma frequencies missed the measured ones by 13% in the median and were mostly too high, most of all in the magnets Fe and FeSn, at 1.7 and 2.6 times the measured."}, "notes": ["BoltzTraP2 interpolated the bands from 1365 irreducible k-points. The sums over the Fermi surface are at 300 K, without spin–orbit coupling. The plasma frequency is Drude's, unscreened. All electrons are taken to have one mean free path λ, which isn't calculated. Correlations that make electrons heavier are left out."], "structure": {"origin_choice": 2, "cell": {"a": 4.786, "c": 10.7}, "sites": [["La", "2c", 0.25, 0.25, 0.232], ["Pd", "2a", 0.75, 0.25, 0], ["Pd", "2c", 0.25, 0.25, 0.627], ["Bi", "2b", 0.75, 0.25, 0.5], ["Bi", "2c", 0.25, 0.25, 0.8737]], "relaxed_in": "r²SCAN+rVV10", "starting_structure": "a calculated one from the Open Quantum Materials Database"}, "values": {"plasma_frequency_eV": 3.8, "rms_fermi_velocity_1e5_m_per_s": 5.61, "resistivity_times_mean_free_path_1e-16_ohm_m2": 21.0, "lowest_plasma_frequency_eV": 3.17, "highest_plasma_frequency_eV": 4.07, "resistivity_times_mean_free_path_along_best_axis_1e-16_ohm_m2": 18.2, "resistivity_times_mean_free_path_along_worst_axis_1e-16_ohm_m2": 30.0}, "ground_state": {"method": "r²SCAN+rVV10", "program": "dft", "energy_above_hull_meV_per_atom": 64, "magnetic_order": "none"}, "notes_on_the_results": {"notes": ["The plasma frequency is 4.07 eV in the ab plane and 3.17 along c, with a root mean square of 3.80. On their own k-mesh, these sums have 0.43 states per eV and atom at the Fermi level.", "The resistivity times λ is 18.2 × 10⁻¹⁶ Ω m² in the ab plane and 30.0 along c, with a harmonic mean of 21.0."]}, "run_times": {"this_property": ["r²SCAN+rVV10 single point with band energies, 10 runs (10 atoms, 192 k-points): from 8 s (bands at 228 k-points) to 50 s (bands at 550 k-points) on 16 vCPUs, summing to 4.7 min.", "BoltzTraP2, band interpolation and Boltzmann transport, 5 runs (10 atoms): from 3 s (5 bands, 40 irreducible k-points) to 17 s (6 bands, 1,365 irreducible k-points) on 4 vCPUs (AMD EPYC), summing to 35 s.", "Together these used 77 vCPU-minutes."]}}